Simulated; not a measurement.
{"formula": "LaTi2Al20", "space_group": "Fd-3m", "property": "sound speeds, the Debye temperature, and rough estimates of the thermal conductivity", "method": {"name": "Christoffel's equation for sound, starting from the crystal as relaxed in revTPSS", "program": "VASP 6.6.1", "run_in": "revTPSS", "by_quantity": ["Debye temperature, longitudinal speed of sound, transverse speed of sound: revTPSS, from the elastic constants"], "in_general": "The elastic constants, from strained cells in the ground state's own method, give the speeds and the Debye temperature. Cahill's model gives the conductivity of a glass, and Slack's formula a rough one for the crystal, with no scattering calculated and the anharmonicity guessed from Poisson's ratio. In our test on 51 measured crystals, with r²SCAN's elastic constants, Slack's was typically off by a factor of 2.6, either way. The ground state's own program gives the stresses. Our own scripts fit the elastic constants to them, and apply the published formulas."}, "structure": {"origin_choice": 2, "cell": {"a": 14.641}, "sites": [["La", "8a", 0.125, 0.125, 0.125], ["Ti", "16d", 0.5, 0.5, 0.5], ["Al", "16c", 0, 0, 0], ["Al", "48f", 0.487, 0.125, 0.125], ["Al", "96g", 0.0589, 0.0589, 0.3256]], "relaxed_in": "revTPSS", "starting_structure": "a measured one from the Crystallography Open Database"}, "values": {"longitudinal_sound_speed_of_a_polycrystal_in_km/s": 7.44, "shear_sound_speed_of_a_polycrystal_in_km/s": 4.52, "Debye_mean_of_the_sound_speeds_in_km/s": 4.99, "highest_sound_speed_in_any_direction_in_km/s": 7.63, "lowest_sound_speed_in_any_direction_in_km/s": 4.21, "acoustic_impedance_of_a_polycrystal_in_MRayl": 24.4, "Debye_temperature_from_the_elastic_constants_in_K": 577, "least_lattice_thermal_conductivity_at_300_K_by_Cahill's_model_in_W/(m_K)": 1.13, "lattice_thermal_conductivity_at_300_K_by_Slack's_formula_in_W/(m_K)": null}, "notes_on_the_results": {"notes": ["Sound, from the elastic constants by VASP's revTPSS: in a polycrystal 7.44 km/s lengthwise and 4.52 in shear, from a bulk modulus of 92.2 GPa, a shear modulus of 67.1 GPa and a density of 3.28 g/cm³. Its acoustic impedance is 24.4 MRayl.", "The three waves' speeds in km/s are 7.20, 4.75 and 4.75 along a. Over all directions they range from 4.21 to 7.63.", "Debye temperature: 577 K, from a mean speed of 4.99 km/s, which is over the single crystal's directions and weights the slowest waves most.", "Cahill's model gives 1.13 W/(m K) at 300 K for the conductivity that its lattice would have as a glass, which is roughly the least that it could have.", "In revTPSS it is a metal, whose electrons carry and scatter heat, so Slack's estimate is left out."]}, "run_times": {"this_calculation": ["The learned potential PET-OMat, finite-difference Hessian to precondition DFT's relaxation, 2 runs (46 atoms): 10 to 11 s each on 4 vCPUs (Intel Xeon).", "VASP, revTPSS relaxation in a fixed cell for the elastic constants, 2 runs (46 atoms, 6×6×6 k-mesh, 3 steps): 49 to 55 min each on 32 vCPUs (Intel Xeon).", "Together these used 56 vCPU-hours."]}}